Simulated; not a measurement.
{"formula": "RbPmMo2O8", "space_group": "P-3m1", "property": "effective masses", "method": {"name": "r²SCAN without spin–orbit coupling or phonons, as the bare bands' conductivity masses, averaged over each edge's carriers at 300 K", "program": "Our DFT code and BoltzTraP2 26.3.1"}, "notes": ["A carrier's mass is the harmonic mean over directions.", "The distance to the next band is the least at one k-point, among the states within 0.1 eV of the edge.", "Real 4f levels, which are left out, can lie within the gap, and then take the place of a band edge.", "The remaining notes are on the crystal's structure and ground state.", "Pm is calculated as trivalent, with its 4f electrons held in the core, so their moment and levels are left out. Its PAW file is pslibrary's, regenerated with an added f projector that was set by agreement with VASP.", "The gap in r²SCAN is usually too narrow, but the 4f levels that are left out, above all Pr's and Tb's, can really lie inside a wide gap, and make the real one narrower still."], "caution": "Some of these results are doubtful; see the notes after them.", "structure": {"cell": {"a": 6.053, "c": 7.808}, "sites": [["Rb", "1a", 0, 0, 0], ["Pm", "1b", 0, 0, 0.5], ["Mo", "2d", "1/3", "2/3", 0.2375], ["O", "2d", "1/3", "2/3", 0.0171], ["O", "6i", 0.1726, 0.8274, 0.312]], "relaxed_in": "r²SCAN", "starting_structure": "a calculated one from the Alexandria database"}, "values": {"electron_mass_mₑ": 1.6, "electron_masses_by_direction_mₑ": {"in the ab plane": 1.1, "along c": 7.3}, "electron_density_of_states_mass_mₑ": 2.8, "effective_density_of_conduction_states_at_300_K_per_cm3": 1.2e+20, "conduction_bottom_at": "Γ", "distance_to_the_next_conduction_band_eV": 0.0, "hole_mass_mₑ": 4.7, "hole_masses_by_direction_mₑ": {"in the ab plane": 4.2, "along c": 5.9}, "hole_density_of_states_mass_mₑ": 11, "effective_density_of_valence_states_at_300_K_per_cm3": 9.7e+20, "valence_top_at": "M", "distance_to_the_next_valence_band_eV": 0.0}, "ground_state": {"method": "r²SCAN", "program": "our DFT code", "energy_above_hull_meV_per_atom": 47, "magnetic_order_without_4f_moments": "none"}, "notes_on_the_results": {"notes": ["Two bands meet at the conduction bottom, to within 5 meV.", "The remaining notes are on the crystal's structure and ground state.", "The crystal lies 47 meV per atom above another structure of this formula, one built by analogy with a form of RbPrMo₂O₈, in space group P4/nnc."], "on_the_method": {"known_error": "We have no test on bands as narrow as its holes', whose masses depend strongly on the functional, and whose real carriers often hop as small polarons."}}, "run_times": {"this_property": ["Our DFT code, r²SCAN single point with band energies, 2 runs (12 atoms, 36 k-points): 5 s (bands at 1 k-point) and 18 s (bands at 38 k-points) on 4 vCPUs (Intel Xeon).", "Our DFT code, r²SCAN single point with band energies, 4 runs (12 atoms, 36 k-points): from 10 s to 32 s (both of those: bands at 320 k-points) on 16 vCPUs (Intel Xeon), summing to 69 s.", "BoltzTraP2, band interpolation and Boltzmann transport (12 atoms, 9 bands, 482 irreducible k-points): 9 s on 4 vCPUs (AMD EPYC).", "Together these used 21 vCPU-minutes."]}}